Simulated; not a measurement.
{"formula": "AcCdCr2O8", "space_group": "I-4m2", "property": "band gap", "method": {"name": "HSE06, without phonons or spin–orbit coupling", "program": "dft", "known_error": "In our tests on 44 magnetic insulators of 3d metals, HSE06 missed the measured gap, mostly an edge of absorption, by 0.7 eV on average, and was usually too wide."}, "notes": ["Whether the gap is direct is judged in the zone of the magnetic cell, which is twice as large as the crystal's primitive cell and folds its bands.", "HSE06 can hold up moments and open a false gap in a compound that is really a metal, as many with one d electron or a mixed valence are.", "HSE06 with spin–orbit coupling isn't set up here for magnets.", "Spin–orbit coupling, which is left out, may change this gap.", "The remaining notes are on the crystal's structure and ground state.", "r²SCAN+U can choose the wrong magnetic order, or give one to a crystal that really has none."], "values": {"band_gap_eV": 1.74, "gap_type": "indirect", "least_direct_gap_eV": 1.81, "band_gap_with_spin_orbit_eV": null, "sizes_of_the_largest_moments_within_atomic_spheres_μB": {"Cr": 0.78}}, "structure": {"cell": {"a": 7.444, "c": 6.5}, "sites": [["Cd", "2a", 0, 0, 0], ["Cr", "2b", 0, 0, 0.5], ["Cr", "2c", 0, 0.5, 0.25], ["Ac", "2d", 0, 0.5, 0.75], ["O", "8i", 0.1752, 0, 0.3351], ["O", "8i", 0.3233, 0, 0.9026]], "relaxed_in": "r²SCAN+U (U = 1 eV on Cr)", "starting_structure": "a calculated one from the Alexandria database"}, "ground_state": {"method": "r²SCAN+U", "program": "dft", "energy_above_hull_meV_per_atom": 70, "band_gap_eV": 0.28, "band_gap_with_spin_orbit_eV": 0.28, "magnetic_order": "antiferromagnetic"}, "run_times": {"this_property": ["HSE06 single point (24 atoms, 16 k-points, spin-polarised): 40 s on 32 vCPUs (Intel Xeon).", "HSE06 single point with band energies (24 atoms, 16 k-points, bands at 5 k-points, spin-polarised): 75 s on 32 vCPUs (Intel Xeon).", "Together these used 61 vCPU-minutes."]}}